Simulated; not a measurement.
{"formula": "HgCdO2", "space_group": "C2/m", "property": "point defect", "of": {"defect": "O vacancy"}, "method": {"name": "HSE06 supercell at one k-point, with the atoms relaxed from where r²SCAN left them after a search in PBEsol, and corrected for its size, with r²SCAN's changes of energy in a larger supercell of 128 atoms", "program": "VASP 6.6.1, with our DFT code for the band gap and the permittivities, and pydefect 0.10.1 for the correction", "known_error": "Seven anion vacancies' levels were 0.5 eV from measured ones on average; those tests had no larger supercell and no relaxation in the hybrid."}, "notes": ["Charges from +2 to 0 were calculated, in a supercell of 64 atoms whose images lie 10.5 Å apart. There, at one mean-value k-point, away from Γ, VASP relaxed six defect structures with PBEsol, and then, with r²SCAN, the best at each charge that the defect held. A relaxation stops, often at its first step in the second functional, once it is predicted to gain under 4 meV more in the first or 8 meV in the second, and that gain is counted. One that runs out of steps may have up to 50 meV left. The size correction (after Kumagai and Oba) uses a static permittivity of 7.7 to 10.9 by axis.", "The remaining notes are on the crystal's structure and ground state.", "The gap of an oxide of Zn, Cd, In or tetravalent Sn in r²SCAN is often half the real one."], "caution": "Some of these results are doubtful; see the notes after them.", "structure": {"cell": {"a": 6.036, "b": 3.473, "c": 6.241, "beta": 99.71}, "sites": [["Hg", "2a", 0, 0, 0], ["Cd", "2d", 0, 0.5, 0.5], ["O", "4i", 0.1336, 0, 0.3123]], "relaxed_in": "r²SCAN", "starting_structure": "a calculated one from the Materials Project"}, "values": {"host_band_gap_eV": 1.98, "stable_charges": [1, 0], "further_charges_may_be_stable": true, "transition_levels": [{"charges": "+1/0", "above_valence_band_eV": 0.74, "below_conduction_band_eV": 1.25}], "capture_of_a_carrier": {"charge_before": 1, "captures": "electron", "zero_phonon_line_eV": 1.25, "relaxation_energy_eV": 0.38, "mean_phonon_energy_meV": 34, "huang_rhys_factor": 11.0, "classical_barrier_to_nonradiative_capture_eV": 0.5, "emission_peak_if_radiative_eV": 0.87, "emission_width_at_300_K_eV": 0.35}}, "ground_state": {"method": "r²SCAN", "program": "our DFT code", "energy_above_hull_meV_per_atom": 0, "magnetic_order": "none"}, "notes_on_the_results": {"notes": ["The perfect crystal gains by a distortion that a defect or a carrier set off in another calculation, so it is probably unstable at 0 K, and these numbers are for the undistorted form.", "VASP then relaxed the perfect cell and two of the defect's structures in HSE06, on the same lattice. The perfect cell's atoms moved by up to 0.01 Å, which gained 0.06 eV, and the defect's structures were given the same moves beforehand. The valence-band top is the perfect cell's highest level, moved by r²SCAN's step from its k-point to the true top. The gap of 1.98 eV is HSE06's by our DFT code on r²SCAN's structure, plus the 0.05 eV by which relaxing widened it at the cell's k-point. These values leave out spin–orbit coupling, which widens the ground state's gap by 0.04 eV.", "With r²SCAN, VASP also relaxed the states that are stable or nearly so in a larger supercell, of 128 atoms whose images lie 13.9 Å apart, and corrected them likewise. That changed their energies by −0.01 eV at +1 and +0.04 eV at 0. HSE06 wasn't run in that cell, and its energies at those charges are given the same changes.", "As the Fermi level rises through the gap, the defect's charge goes from +1 to 0. (+1/0) lies 0.74 eV above the valence-band top and 1.25 eV below the conduction-band bottom. No negative state was found to be stable in the gap.", "Counting from the valence-band top, the study from r²SCAN's energies, in HSE06's gap of 1.93 eV on r²SCAN's structure, has (+1/0) at 0.71 eV.", "At a charge of +1, with one unpaired electron and 72% of the atoms' spin on one O and one Hg, its nearest Hg (at first 1.97 Å away) moves about 0.25 Å inwards, and its 3 nearest Cd (at first 2.32 Å away) move about 0.15 Å outwards. At a charge of 0, its nearest Hg (at first 1.97 Å away) moves about 0.45 Å inwards, and its 3 nearest Cd (at first 2.32 Å away) move about 0.05 Å outwards.", "The defect's own relaxation in HSE06 gained 0.03 eV at +1 and 0.01 eV at 0.", "At a charge of +1 the defect can capture an electron from the conduction-band bottom, which frees 1.25 eV. The atoms then move, by 3.8 amu^½ Å in mass-weighted distance, and give 0.38 eV to phonons, so the emission peaks at 0.87 eV. Of that relaxation, 0.13 eV is the correction for the cell's size, mostly for the ions' polarisation beyond it. The motion and its forces are only those within the cell. By the forces that set off that motion, the phonons' mean energy is 34 meV, and so the Huang–Rhys factor is 11. That makes the band 0.27 eV wide at half its height in the cold, and 0.35 eV at 300 K. The two states' parabolas cross 0.50 eV up, which is the classical barrier to capture without light. Any error in HSE06's gap passes into these energies. Stiff modes rule the phonons' mean energy, so the Huang–Rhys factor is a lower bound. In our one test, HSE06 put the emission of C in GaN 0.6 eV too low.", "No run was made at a negative charge, since the search stops where PBEsol shows no level of the defect's own for more electrons, so such a state isn't ruled out."]}, "run_times": {"this_property": ["Our DFT code, r²SCAN single point (4 atoms, 147 k-points): 7 s on 4 vCPUs (AMD EPYC).", "Our DFT code, HSE06 single point (4 atoms, 256 k-points): 23 s on 16 vCPUs (AMD EPYC).", "Our DFT code, r²SCAN single point with band energies (4 atoms, 288 k-points, bands at 4 k-points): 6 s on 4 vCPUs (AMD EPYC).", "Our DFT code, r²SCAN DFPT Γ-point phonons, permittivity and Born charges with their ground state (4 atoms, 324 k-points, further k-points of its own for the field's response): 33 s on 16 vCPUs (Intel Xeon).", "pydefect, finite-size charge corrections, 7 runs: 2 to 3 s each on 4 vCPUs (AMD EPYC), summing to 17 s.", "Its runs, timed or not, include those on the perfect crystal, and the semilocal search for the defect's structures."]}}